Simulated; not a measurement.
{"property": "adsorption energy", "adsorbate": "ZnEt2", "adsorbate_name": "diethylzinc", "adsorbate_formula": "C4H10Zn", "surface": "bare monoclinic HfO₂(001)", "series": ["Adsorption of ZnEt2 on bare HfO₂, changing its form and face", "Adsorption of ZnEt2 on monoclinic HfO₂(001), changing how the surface is ended"], "definition": "The energy of the slab with one adsorbate, less those of the relaxed clean slab and the free adsorbate, so that a negative one means binding. It has no zero-point, thermal or spin–orbit term.", "method": "Plane-wave PAW DFT, with a dipole correction and Gaussian smearing of 0.01 eV, extrapolated to none. r²SCAN+rVV10 relaxed the slabs at a cutoff of 570 eV with the Γ point. rev-vdW-DF2, RPBE-D3, HSE06-D3 and ωB97M-V are self-consistent single points on those structures, at 510 eV (570 for ωB97M-V). D3 is the dftd3 library's, with zero damping for RPBE and Becke–Johnson damping for HSE06. The free adsorbate is in a box, at Γ, relaxed from a conformer that the learned potential OrbMol chose. The DFT code's cutoffs are the middle of a smooth edge, and its single points have its search for lower electronic states. The slab's runs have no spin, and that with the adsorbate was tested for a magnetic state.", "slab": "The slab was cut from the bulk crystal, with 4 trilayers, of which the lowest is held. Its back is bare and relaxed. Its cell has 64 O and 32 Hf, and one adsorbate on one side, which is 0.95 per nm².", "search": "The learned potential PET-MAD with D3 and another learned potential proposed poses from 240 starts and 48 further moves. DFT took a few steps in 10 trials, and went on to relax 2. The search was for the whole molecule, and didn't look for its reactions, whose products may lie much lower. Starts were put in contact, so a barrier may lie between the gas and a structure here.", "known_errors": "Against 25 measured energies of small molecules on bare MgO, TiO₂ and ZnO, r²SCAN+rVV10 passed our check. It missed them by 0.12 eV on average (20% of their mean), always binding too strongly, and changes between like cases by 0.08 eV (23%). The other methods' errors in the energies were 9% in rev-vdW-DF2, 17% in RPBE-D3, 24% in HSE06-D3 and 19% in ωB97M-V. None of those adsorbates had Zn, so this case counts as unchecked. In 76 adsorptions of molecules on silicon and, less often, its oxide and nitride, mostly weak ones, the mean differences from our values corrected to CCSD(T) were 8% (0.05 eV) for r²SCAN+rVV10, 10% for rev-vdW-DF2, 12% for ωB97M-V, 15% for RPBE-D3 and 17% for HSE06-D3. In 70 random cases, two searches that were at least as thorough as this one differed by over 0.05 eV in five (by up to 1.2 eV, or about 50%), and in a sixth only one of them found a minimum with the molecule whole. So a lower structure is missed in a few per cent or more. In 25 cases, 1.3 to 2 times the area moved the energy by 0.02 eV on average (1%), and 0.19 at most. In 27 cases on nine crystalline faces, a slab half as thick again moved it by 0.01 eV on average (1%) and 0.08 at most, but on rutile TiO₂(110) the thickness moved it by up to 0.3 eV (12%).", "notes": ["The energies here count from a higher, metastable form."], "adsorption_energy_eV": {"r²SCAN+rVV10": -1.99, "rev-vdW-DF2": -1.3, "RPBE-D3": -0.93, "HSE06-D3": -1.97, "ωB97M-V": -1.97}, "agreement": "The 5 functionals agree on the sign. They span 1.06 eV, or 53% of r²SCAN+rVV10's value.", "log10_of_the_desorption_rate_per_s": {"about": "Only an estimate, which takes the binding energy for the barrier. Its prefactor of 1e16 per second is assumed, and could be off by two or three powers of ten. Each 0.1 eV of error in the energy is about another, and r²SCAN+rVV10 mostly binds too strongly, so the true rate is probably higher, and may lie outside the range. A reaction may come first.", "150 °C": {"r²SCAN+rVV10": -8, "range_over_the_functionals": [-8, 5]}, "300 °C": {"r²SCAN+rVV10": -1, "range_over_the_functionals": [-1, 8]}}, "in_r²SCAN+rVV10": {"geometry": {"about": "A bond here is a distance within 0.4 Å of the sum of two covalent radii, or 0.3 Å with H.", "binding": "3 of its C are each bonded to 1 Hf of the surface; its Zn is bonded to 2 O of the surface; 2 of its H are each bonded to 1 Hf of the surface.", "bonds_to_the_surface": {"adsorbate C (which had bonds to 1 C, 2 H and 1 Zn) to surface Hf (which had bonds to 5 O)": {"ang": [2.45], "bond_index_ICOBI": [0.4]}, "adsorbate Zn (which had bonds to 2 C) to surface O (which had bonds to 2 Hf)": {"ang": [2.04, 2.05], "bond_index_ICOBI": [0.13, 0.13]}, "adsorbate H (which had bonds to 1 C) to surface Hf (which had bonds to 5 O)": {"ang": [2.26, 2.34], "bond_index_ICOBI": [0.07, 0.05]}, "adsorbate C (which had bonds to 1 C and 3 H) to surface Hf (which had bonds to 5 O)": {"ang": [2.79, 2.9], "bond_index_ICOBI": [0.1, 0.1]}}, "height_of_its_lowest_Zn_over_the_outermost_O_ang": 1.09, "its_most_changed_bonds_free_and_adsorbed_ang": {"Zn–C": [[1.93, 2.139], [1.93, 2.003]], "C–H": [[1.092, 1.119], [1.092, 1.109], [1.094, 1.091], [1.094, 1.091]]}, "angles_free_and_adsorbed_deg": {"at its bonded Zn": [[179.8], [137.9]]}, "largest_move_in_the_slab_but_for_H_ang": {"O": 0.22}, "shortest_distance_to_its_periodic_images_ang": 2.86}, "parts_of_the_energy_eV": {"straining_the_slab": 0.72, "straining_the_adsorbate": 1.05, "between_its_periodic_images_without_the_slab": 0.0, "joining_the_two_in_those_shapes": -3.76}, "rVV10's_term_within_the_whole_eV": -0.62, "bader_charges_e": {"net_on_the_adsorbate's_atoms": 0.06, "at_its_closest_bonds_before_and_after": {"adsorbate C (which had bonds to 1 C, 2 H and 1 Zn)": [-0.31, -0.55], "adsorbate Zn (which had bonds to 2 C)": [0.78, 1.01], "surface O (which had bonds to 2 Hf)": [-1.32, -1.34], "adsorbate H (which had bonds to 1 C)": [-0.03, -0.14]}}, "dipole_of_the_free_adsorbate_debye": 0.04, "shift_of_the_vacuum_level_on_adsorption_eV": -0.74, "other_relaxed_structures": [{"binding": "2 of its C are each bonded to 1 Hf of the surface; its Zn is bonded to 2 O of the surface; 1 of its H is bonded to 1 Hf of the surface.", "closest_bonds": ["adsorbate C (which had bonds to 1 C, 2 H and 1 Zn) to surface Hf (which had bonds to 5 O), 2.42 Å", "adsorbate Zn (which had bonds to 2 C) to surface O (which had bonds to 2 Hf), 2.05 Å"], "energy_from_the_same_zero_eV": -1.86}], "structure": {"about": "In Å, from the slab's nearest atom, with z along the outward normal.", "cell_ang": [[10.179, 0.0, 0.0], [0.0, 10.368, 0.0], [0.0, 0.0, 34.0]], "adsorbate": ["Zn 0.95 1.19 1.36", "C -1.79 0.71 2.45", "C -0.70 1.78 2.32", "H -2.73 1.09 2.85", "H -2.08 0.16 1.52", "H -1.45 -0.13 3.06", "H -0.34 2.00 3.32", "H -1.14 2.73 1.99", "C 3.81 1.19 2.43", "C 2.79 0.20 1.83", "H 3.32 1.90 3.09", "H 4.62 0.68 2.97", "H 4.36 1.83 1.71", "H 3.28 -0.72 1.49", "H 2.16 -0.17 2.65"], "nearest_atoms_of_the_slab": ["O 0.00 0.00 0.00", "O 2.07 2.63 0.41", "Hf -1.72 1.33 -0.39", "Hf 3.43 1.18 -0.33", "O -2.98 2.62 0.44", "O 5.13 0.02 0.03", "O 2.22 -2.74 0.44", "O 4.60 2.58 -1.14", "O -2.86 -2.67 0.44", "O -2.39 -0.25 -1.56", "O 2.73 -0.30 -1.58", "Hf 1.16 -1.45 -0.75", "O -0.18 5.21 0.19", "O -0.47 2.59 -1.20", "Hf -3.96 -1.41 -0.74", "Hf 0.98 3.89 -0.71", "Hf 6.07 3.84 -0.68", "O 4.70 -2.64 -1.25", "O 4.93 5.21 0.22", "Hf 3.47 -3.94 -0.49", "O 2.27 2.22 -2.14"]}}, "orbital_levels_from_the_vacuum_eV": {"about": "A thin slab's edges differ from a thick crystal's, and may be those of either face. An empty level within 1.2 eV of the vacuum is left out.", "r²SCAN+rVV10": {"clean_slab_over_the_whole_zone": {"highest_filled": -7.39, "lowest_empty": -3.16}, "free_adsorbate": {"highest_filled": -5.64}, "with_the_adsorbate_on_the_mesh": {"highest_filled": -5.72, "lowest_empty": -2.41, "shares_of_those_on_the_adsorbate": [0.7, 0.0]}}, "HSE06": {"clean_slab_over_the_whole_zone": {"highest_filled": -8.09, "lowest_empty": -2.76}, "free_adsorbate": {"highest_filled": -6.17}, "with_the_adsorbate_on_the_mesh": {"highest_filled": -6.34, "lowest_empty": -2.04, "shares_of_those_on_the_adsorbate": [0.72, 0.0]}}}, "runs_below": "They are those on the slab with its adsorbate, and any that ran out of memory. The references' had like inputs, and are left out with their warnings. The first steps were stopped after six on purpose, which the DFT code can call a failure.", "run_times": ["run in the DFT code that needed more memory: 34 s on 8 vCPUs (AMD EPYC).", "relaxations with a learned potential, and not DFT (111 atoms): 46 s on one shared H100.", "search for poses with the learned potential PET-MAD-S 1.6.0 and D3 (111 atoms): 834 s on 16 vCPUs (Intel Xeon).", "r²SCAN+rVV10 first steps from several poses in the DFT code, 3 runs (111 atoms): 276 to 520 s each on 8 vCPUs (AMD EPYC).", "r²SCAN+rVV10 relaxation, 2 runs (111 atoms): 137 to 315 s each on 8 vCPUs (AMD EPYC).", "r²SCAN+rVV10 single point, 2 runs (111 atoms): 304 to 315 s each on 8 vCPUs (AMD EPYC).", "rev-vdW-DF2 and RPBE single points (111 atoms): 59 s on 8 vCPUs (AMD EPYC).", "HSE06 single point (111 atoms): 16 s on one H200.", "ωB97M-V single point (111 atoms): 27 s on one H200."]}